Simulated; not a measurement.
{"formula": "AgGaO2", "space_group": "R-3m", "property": "core-level shift in X-ray photoemission", "of": {"line": "Ag 3d", "reference": "silver, in space group 225"}, "method": {"name": "r²SCAN without spin–orbit coupling, with a core electron taken out of one atom in a supercell of 64 atoms, and the valence electrons relaxed (ΔSCF). Our own script subtracts the reference crystal's result", "program": "VASP 6.6.1, with our DFT code and pydefect 0.10.1 for a charged supercell's images", "known_error": "In our tests on 16 lines of oxides with a gap, 11 shifts were 0.4 to 1.5 eV above the measured ones, by 1.1 on average, and the others, which were Ti's and those of the narrow-gap Bi₂O₂Se, were up to 0.8 below them."}, "notes": ["The hole leaves the supercell charged. The screening part includes a correction of +0.40 eV for its periodic images, with the electrons' permittivity of 5.3 to 5.7 that our DFT code gives in r²SCAN.", "Counted from the valence band's top, as the known error's measurements of such crystals are too, a shift tells as much of that top as of the atom's charge. Counted from the Fermi level, as most spectra are, the line would lie higher by up to that top's real distance from the conduction band. The top is r²SCAN's, whose error differs between kinds of state, so a small shift between two crystals with unlike tops may be the functional's.", "A positive shift is a higher binding energy than the reference's. The initial-state part is from the level's depth in the ground state, and the screening part is positive where the hole is screened less well than in the reference. Satellites, vibrations and surfaces are left out.", "The level's depth is from the crystal's own cell, and the screening part from two runs of the supercell with the same settings, with the hole and without. There the hole's atom is a species of its own, and the others may have softer PAW files.", "The reference was calculated at its measured structure.", "The remaining notes are on the crystal's structure and ground state.", "r²SCAN puts Cu's and Ag's filled d levels too high, so such a compound's gap is typically 0.8 to 1.5 eV too narrow, and can close."], "structure": {"cell": {"a": 2.984, "c": 18.626}, "sites": [["Ag", "3a", 0, 0, 0], ["Ga", "3b", 0, 0, 0.5], ["O", "6c", 0, 0, 0.1128]], "relaxed_in": "r²SCAN", "starting_structure": "a calculated one from the Open Quantum Materials Database"}, "values": {"binding_energy_from_the_valence_band_top_eV": 367.56, "binding_energy_shift_eV": -0.74, "initial_state_part_eV": -1.48, "screening_part_eV": 0.74, "counted_from": "the valence band's top", "reference_counted_from": "the Fermi level"}, "ground_state": {"method": "r²SCAN", "program": "our DFT code", "energy_above_hull_meV_per_atom": 0, "magnetic_order": "none"}, "run_times": {"this_property": ["Our DFT code, r²SCAN DFPT permittivity and Born charges with their ground state (4 atoms, 722 k-points, 5,776-point k-mesh for the field's response in a reduced basis): 4.7 min on 16 vCPUs (AMD EPYC).", "pydefect, image-charge correction: 2 s on 4 vCPUs (AMD EPYC).", "Its runs, timed or not, include those on its reference."]}}